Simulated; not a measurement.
{"formula": "ScPt2ZnGa2", "space_group": "P-3m1", "property": "relaxed structure and formation energy", "method": {"name": "r²SCAN", "program": "our DFT code", "known_error": "On alloys and other crystals with few anions or none in our tests, it missed measured formation enthalpies by 0.05 eV per atom and volumes by 1.5% on average. Its competing phases and elements may have used any of our builds. Put on one zero, their energies agreed within 0.13 meV per atom in nine of ten, but about one magnetic run in fifty ended in another state."}, "notes": ["A learned potential took the relaxation's first steps, and DFT finished it. No distortion of lower symmetry was looked for, except any that an order of spins or orbitals brings, so the crystal may be unstable against one.", "The values with spin–orbit coupling rest on a further run, with no atom moved. All the others leave it out. In our tests on six compounds, our DFT code and VASP differed by 0.01 eV per atom on average in the coupling's effect on the formation energy.", "The hull is built from a list of measured and predicted phases of these elements, in the same method. Most of those were relaxed by a learned potential and then loosely by DFT, which in a few left the potential's cell as it was.", "In our tests the cohesive energies of 22 transition metals missed by 0.4 eV per atom on average, and a compound carries its elements' errors in proportion.", "The states at the Fermi level are averaged over about 0.1 eV.", "The formation energy is relative to hcp Sc (ferromagnetic in r²SCAN, unlike the real metal; the moments lower that metal by about 40 meV per Sc atom), fcc Pt, hcp Zn and α-Ga.", "Our list of phases has no other structure of this formula, so none was compared."], "values": {"formation_energy_eV_per_atom": -0.803, "energy_above_hull_meV_per_atom": 75, "cohesive_energy_eV_per_atom": 4.56, "band_gap_eV": 0.0, "states_at_fermi_level_per_eV_per_atom": 0.41, "unenhanced_sommerfeld_coefficient_mJ_per_K2_per_mol_of_atoms": 0.96, "density_g_per_cm3": 11.01, "volume_Å3_per_atom": 16.08, "magnetic_order": "none", "formation_energy_with_spin_orbit_eV_per_atom": -0.785, "band_gap_with_spin_orbit_eV": 0.0, "states_at_fermi_level_with_spin_orbit_per_eV_per_atom": 0.41, "dimensions_of_bonding": 3, "is_polar": false, "nearest_neighbours_Å": {"Pt–Ga": 2.5, "Zn–Ga": 2.85, "Sc–Pt": 2.96}, "neighbours": {"Sc": "6 Pt at 2.96 Å, 2 Zn at 2.97 Å and 6 Ga at 2.98 Å", "Pt": "5 Ga (3 at 2.50, 1 at 2.74 and 1 at 3.20 Å), 3 Zn at 2.86 Å and 3 Sc at 2.96 Å", "Zn": "6 Ga at 2.85 Å, 6 Pt at 2.86 Å and 2 Sc at 2.97 Å", "Ga": "5 Pt (3 at 2.50, 1 at 2.74 and 1 at 3.20 Å), 3 Zn at 2.85 Å and 3 Sc at 2.98 Å"}, "shortest_distances_of_other_pairs_Å": {"Ga–Ga": 3.69, "Pt–Pt": 3.73}, "lowest_mixture_of_other_formulas": [{"formula": "Sc4Pt7Ga6", "space_group": "Im-3m", "share_of_atoms": 0.472, "formation_energy_eV_per_atom": -1.093, "structure_is_from": "Alexandria"}, {"formula": "PtZn3", "space_group": "I4/mmm", "share_of_atoms": 0.222, "formation_energy_eV_per_atom": -0.441, "structure_is_from": "the Materials Project"}, {"formula": "ScPtGa2", "space_group": "Cmcm", "share_of_atoms": 0.222, "formation_energy_eV_per_atom": -0.954, "structure_is_by_analogy": true}, {"formula": "PtGa2", "space_group": "Fm-3m", "share_of_atoms": 0.083, "formation_energy_eV_per_atom": -0.63, "structure_is_from": "the Materials Project"}], "energy_above_that_mixture_meV_per_atom": 75}, "structure": {"cell": {"a": 4.332, "c": 5.937}, "sites": [["Sc", "1a", 0, 0, 0], ["Pt", "2d", "1/3", "2/3", 0.2668], ["Zn", "1b", 0, 0, 0.5], ["Ga", "2d", "1/3", "2/3", 0.7284]], "relaxed_in": "r²SCAN", "before_relaxation": {"source": "a calculated one from the Alexandria database", "space_group": "P-3m1", "cell": {"a": 4.388, "c": 5.902}, "sites": [["Sc", "1a", 0, 0, 0], ["Pt", "2d", "1/3", "2/3", 0.2627], ["Zn", "1b", 0, 0, 0.5], ["Ga", "2d", "1/3", "2/3", 0.7366]]}}, "notes_on_the_results": {"notes": ["No lower state came from starting with parallel or opposed spins."]}, "run_times": {"relaxation_and_ground_state": ["The learned potential PET-MAD, first guess at the structure, which DFT may not use (6 atoms): 11 s on 4 vCPUs (Intel Xeon).", "Our DFT code, r²SCAN single point, 7 runs: from 7 s (6 atoms, 108 k-points, spin-polarised) to 17 s (12 atoms, 192 k-points, spin-polarised, light settings) on 4 vCPUs, summing to 75 s.", "Our DFT code, r²SCAN single point, 2 runs (12 atoms, 192 k-points, spin-polarised, light settings): 11 to 14 s each on 16 vCPUs (AMD EPYC).", "Our DFT code, r²SCAN relaxation (6 atoms, 525 k-points, 5 steps): 19 s on 4 vCPUs (AMD EPYC).", "Our DFT code, r²SCAN single point with band energies (6 atoms, 486 k-points, bands at 231 k-points): 13 s on 4 vCPUs (Intel Xeon).", "Our DFT code, r²SCAN single point with density of states (6 atoms, 240 k-points, 1,920-point k-mesh for the density of states): 13 s on 4 vCPUs (AMD EPYC).", "Our DFT code, r²SCAN+SOC single point with density of states (6 atoms, 240 k-points, 1,920-point k-mesh for the density of states): 16 s on 16 vCPUs (AMD EPYC).", "Together these used 20 vCPU-minutes."]}}